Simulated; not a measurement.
{"formula": "Ra2UTiO6", "space_group": "I4/mmm", "property": "refractive index and optical absorption", "method": {"name": "r²SCAN+U by independent particles, moved to HSE06's gap, without excitons, local fields, phonons or spin–orbit coupling", "program": "dft", "known_error": "We have no test on magnets, and in our tests on 54 other crystals with direct gaps over 1.2 eV, it missed the refractive index measured below the gap by 3% on average."}, "notes": ["In a magnet one shift for all transitions is crude, and those within an ion's own shell, which colour many such crystals, are missing. With uranium, spin–orbit coupling could lower the edge by anything from almost nothing to about 1.2 eV, and no value from this spectrum is corrected for that. If p, d or f levels of uranium form a band edge, spin–orbit coupling mixes them, which can brighten a weak or forbidden transition, though not one that parity forbids, and can shrink the spread between polarisations. r²SCAN+U misplaces the f levels of uranium, so the transitions from or to them are unreliable.", "Spin–orbit coupling, which is left out, splits a partly filled f shell, and may change the gap and this spectrum markedly.", "HSE06 can hold up moments and open a false gap in a compound that is really a metal, as many with one d electron or a mixed valence are.", "The onsets share the error of HSE06's gap. We have no test on such magnets, and in our tests on four magnetic dioxides of actinides HSE06 missed the measured gap by 0.3 eV on average.", "The remaining notes are on the crystal's structure and ground state.", "Nearly all the compounds of Ra from which the hull is built are copies of like elements' compounds, so a missing competing phase is likelier than usual.", "The ground state's moments on uranium are the spins alone, without the orbital moments that spin–orbit coupling brings. The real moments on uranium, and their order, may be quite different, or they may vanish.", "An order of f orbitals can distort a crystal far more here than it really does.", "In our tests on oxides, the gap in r²SCAN with a U missed measured ones by 0.5 eV on average, and was about as often too wide as too narrow.", "With spin–orbit coupling a gap in r²SCAN+U is usually too narrow, so it needn't be nearer the real one than the gap without.", "r²SCAN+U can choose the wrong magnetic order, or give one to a crystal that really has none."], "caution": "Some of these results are doubtful; see the notes after them.", "structure": {"cell": {"a": 6.063, "c": 8.434}, "sites": [["Ra", "4d", 0, 0.5, 0.25], ["U", "2a", 0, 0, 0], ["Ti", "2b", 0, 0, 0.5], ["O", "4e", 0, 0, 0.2624], ["O", "8h", 0.2498, 0.2498, 0]], "relaxed_in": "r²SCAN+U (U = 1 eV on uranium and 1.4 eV on Ti)", "starting_structure": "a guess, made by putting other elements into another crystal's structure, with its cell estimated from like compounds, by learned potentials and a fit to DFT's volumes"}, "values": {"refractive_index_at_long_wavelengths": 2.15, "electronic_permittivity": 4.64, "refractive_index_at_589_nm": 2.29, "refractive_index_at_589_nm_by_polarisation": {"across c": 2.35, "along c": 2.16}, "birefringence_at_long_wavelengths": 0.077, "birefringence_at_589_nm": 0.205, "abbe_number": null, "onset_of_direct_absorption_at_1_per_μm_eV": 2.31, "onset_above_band_gap_eV": 0.07, "onset_of_direct_absorption_at_10_per_μm_eV": 2.69, "direct_absorption_at_589_nm_per_μm": 0, "efficiency_of_an_ideal_solar_cell_0.5_μm_thick_by_direct_absorption_percent": 14.8}, "ground_state": {"method": "r²SCAN+U", "program": "dft", "energy_above_hull_meV_per_atom": 0, "magnetic_order": "antiferromagnetic"}, "notes_on_the_results": {"notes": ["Every transition is moved up by 0.90 eV, which makes the least direct gap 2.29 eV, as in HSE06. The band gap in HSE06 is 2.24 eV, and without phonons nothing is absorbed between the two.", "The transition across r²SCAN+U's least direct gap is weak: its Kane energy 2|p|²/m is 0.04 eV, as a mean over polarisations (0.06 across c and 0.00 along c). No transition at that point up to 3.0 eV higher has a mean Kane energy of 1 eV.", "Some polarisation reaches 1 per μm at 2.29 eV, and at 3.19 eV all of them do, a spread of 0.91 eV. By axis, it is first reached at 2.30 eV across c and 3.19 eV along c.", "Up to 9 eV, the mean ε₂, smoothed by 0.1 eV, has peaks of 2.1 at 2.8 eV and 3.8 at 6.4 eV.", "The mean index rises by 0.1873 from 656 to 486 nm, for an Abbe number of 6.9, which doesn't count, since the crystal absorbs at or near those wavelengths.", "Sunlight (AM1.5G) offers 9.9 mA/cm² above the band gap of 2.24 eV, of which a film 500 nm thick on a mirror, with no reflection at its front, absorbs 8.3. With only the radiative loss of a perfect absorber with that gap, a film's efficiency would be 14.8%.", "The order of its spins splits polarisations that the given structure makes alike, so the spread of the onsets is unsure, and the birefringence may owe something to that order.", "The remaining notes are on the crystal's structure and ground state.", "The crystal's relaxation began in space group Fm-3m with 10 atoms in the primitive cell, and didn't keep that symmetry."]}, "run_times": {"this_property": ["HSE06 single point with band energies, 2 runs (20 atoms, 16 k-points, bands at 5 k-points, spin-polarised): 6.0 to 9.2 min each on 32 vCPUs (Intel Xeon).", "PBEsol+U single point, 2 runs (20 atoms, 8 k-points, spin-polarised): 18 to 23 s each on 4 vCPUs (Intel Xeon).", "PBEsol+U search for the lowest filling of the orbitals (20 atoms, 8 k-points, spin-polarised, light settings): 3.6 min on 4 vCPUs (Intel Xeon).", "r²SCAN+U single point with independent-particle optics, 2 runs (20 atoms, 108 k-points, spin-polarised): 57 s (1 k-point for the optics, 81 empty bands) and 17 min (119 empty bands, k·p interpolation between the k-points) on 16 vCPUs (Intel Xeon).", "Together these used 13 vCPU-hours."]}}